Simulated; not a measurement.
{"formula": "Na2Ti3O7", "space_group": "P2_1/m", "property": "the optical frequencies, with the atoms that move in each", "method": {"name": "lattice dynamics at Γ, starting from the crystal as relaxed in RPBE", "program": "our DFT code", "run_in": "RPBE", "as_run": ["Our DFT code calculated the vibrations at Γ by perturbation theory in RPBE, for the relaxed crystal."], "in_general": "The harmonic frequencies at the zone centre of the primitive cell are calculated in the ground state's own method and magnetic order, for a metal or an insulator. They leave out the longitudinal shift, anharmonicity and the rest of the zone, so they can't show that a crystal is stable. Against 15 or more crystals' measurements, r²SCAN's and HSE06's highest frequency was typically 2 or 3% off, more if soft. Our DFT code gives the force constants, or VASP the forces on displaced atoms, from which our own scripts take them. The scripts impose the crystal's symmetry and the acoustic sum rule, and find the modes."}, "notes": ["Our DFT code calculated the vibrations at Γ by perturbation theory in RPBE, for the relaxed crystal."], "values": {"lowest_optical_vibration_at_Γ_in_cm⁻¹": 58, "highest_vibration_at_Γ_without_the_longitudinal_shift_in_cm⁻¹": 853}, "structure": {"cell": {"a": 8.775, "b": 3.84, "c": 9.348, "beta": 101.73}, "sites": [["Na", "2e", 0.0041, 0.25, 0.1559], ["Na", "2e", 0.1808, 0.25, 0.5973], ["Ti", "2e", 0.5324, 0.25, 0.2777], ["Ti", "2e", 0.647, 0.25, 0.9838], ["Ti", "2e", 0.744, 0.25, 0.6706], ["O", "2e", 0.3084, 0.25, 0.3196], ["O", "2e", 0.4154, 0.25, 0.045], ["O", "2e", 0.5129, 0.25, 0.7522], ["O", "2e", 0.6519, 0.25, 0.458], ["O", "2e", 0.7172, 0.25, 0.1845], ["O", "2e", 0.8212, 0.25, 0.9085], ["O", "2e", 0.9378, 0.25, 0.6544]], "relaxed_in": "RPBE", "starting_structure": "a measured one from the Crystallography Open Database"}, "notes_on_the_results": {"notes": ["Optical vibrations at Γ in cm⁻¹, each with the element that has the largest share of its kinetic energy: 58 (83% Na), 59 (84% Na), 88 (62% Ti), 94 (40% Na), 100 (76% Na), 109 (73% Na), 111 (55% Na), 112 (73% Na), 124 (70% Na), 138 (57% Ti), 138 (51% O), 139 (43% Na), 145 (71% Na), 154 (78% Ti), 156 (45% Na), 158 (41% Na), 171 (71% Ti), 172 (77% Ti), 179 (50% Na), 189 (59% Na), 192 (63% Na), 199 (66% O), 202 (50% Ti), 212 (81% O), 215 (90% O), 229 (47% Na), 233 (59% O), 243 (68% O), 244 (74% O), 252 (47% O), 255 (60% Ti), 258 (70% O), 259 (56% O), 262 (73% O), 268 (59% O), 270 (73% O), 270 (82% O), 281 (55% O), 282 (80% O), 298 (65% O), 299 (60% O), 301 (87% O), 328 (88% O), 342 (91% O), 349 (90% O), 363 (87% O), 369 (94% O), 372 (61% O), 394 (93% O), 406 (88% O), 427 (95% O), 441 (87% O), 445 (96% O), 451 (81% O), 462 (84% O), 505 (73% O), 510 (98% O), 519 (79% O), 529 (72% O), 555 (99% O), 582 (100% O), 623 (67% O), 642 (70% O), 686 (89% O), 700 (89% O), 770 (78% O), 788 (79% O), 843 (76% O), 853 (81% O). In a polar crystal these are the transverse frequencies.", "Each element's frequency in cm⁻¹, if one of its atoms moved in every primitive cell, all in step, with the other atoms held, as a root mean square over sites and directions: Na 153, Ti 324 and O 431. That leaves out the forces between an atom and its own copies, the nearest 3.8 Å away, so an atom that moved alone could be far faster. The root mean square of all the frequencies at Γ, with the three acoustic ones as zero, is 372 cm⁻¹."]}, "run_times": {"this_calculation": ["Our DFT code, RPBE DFPT Γ-point phonons with their ground state (24 atoms, 30 k-points): 5.3 min on 16 vCPUs (AMD EPYC)."]}}